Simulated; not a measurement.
{"formula": "Zn2V2O7", "space_group": "P-1", "property": "relaxed structure and formation energy", "method": {"name": "r²SCAN", "program": "dft", "known_error": "On oxides and halides in our tests, it missed measured formation enthalpies by 0.07 eV per atom and volumes by 1% on average. Its competing phases and elements may have used one too. Put on one zero, their energies agreed within 0.13 meV per atom in nine of ten, but about one magnetic run in fifty ended in another state."}, "notes": ["A learned potential took the relaxation's first steps, and DFT finished it. No distortion of lower symmetry was looked for, except any that an order of spins or orbitals brings, so the crystal may be unstable against one.", "The hull is built from a list of measured and predicted phases of these elements, in the same method. Most of those were relaxed by a learned potential and then loosely by DFT, which in a few left the potential's cell as it was.", "In our tests the cohesive energies of 22 transition metals missed by 0.4 eV per atom on average, and a compound carries its elements' errors in proportion.", "A label such as Zn1 counts that element's sites, in the structure's order.", "The formation energy is relative to hcp Zn, bcc V and O₂ molecules.", "In our tests on thirteen oxides of pentavalent V, the gap in r²SCAN was from 13% narrower than the measured one to 30% wider, and more often wider."], "caution": "Some of these results are doubtful; see the notes after them.", "structure": {"cell": {"a": 5.09, "b": 5.434, "c": 10.569, "alpha": 102.1, "beta": 100.43, "gamma": 102.3}, "sites": [["Zn", "2i", 0.0377, 0.2878, 0.0758], ["Zn", "2i", 0.3825, 0.2363, 0.392], ["V", "2i", 0.012, 0.3942, 0.631], ["V", "2i", 0.4277, 0.1791, 0.8567], ["O", "2i", 0.1232, 0.3843, 0.2728], ["O", "2i", 0.206, 0.8994, 0.4276], ["O", "2i", 0.2167, 0.0703, 0.9535], ["O", "2i", 0.2451, 0.4819, 0.5284], ["O", "2i", 0.2629, 0.6189, 0.0471], ["O", "2i", 0.2593, 0.354, 0.7599], ["O", "2i", 0.4796, 0.9266, 0.7567]], "relaxed_in": "r²SCAN", "before_relaxation": {"source": "a guess, made by putting other elements into another crystal's structure, and relaxing or resizing it with learned potentials", "space_group": "P-1", "cell": {"a": 5.12, "b": 5.457, "c": 10.567, "alpha": 101.61, "beta": 100.93, "gamma": 102.39}, "sites": [["Zn", "2i", 0.0403, 0.2864, 0.075], ["Zn", "2i", 0.3804, 0.2359, 0.392], ["V", "2i", 0.0123, 0.3972, 0.6305], ["V", "2i", 0.429, 0.1783, 0.8553], ["O", "2i", 0.1182, 0.3818, 0.2723], ["O", "2i", 0.2053, 0.8983, 0.4263], ["O", "2i", 0.2149, 0.0709, 0.9513], ["O", "2i", 0.2449, 0.4834, 0.526], ["O", "2i", 0.2627, 0.6201, 0.0463], ["O", "2i", 0.2679, 0.362, 0.7595], ["O", "2i", 0.4817, 0.9236, 0.7566]]}}, "values": {"formation_energy_eV_per_atom": -2.231, "energy_above_hull_meV_per_atom": 13, "cohesive_energy_eV_per_atom": 5.16, "band_gap_eV": 2.43, "gap_is_direct": false, "least_direct_gap_eV": 2.57, "density_g_per_cm3": 4.22, "volume_Å3_per_atom": 12.34, "magnetic_order": "none", "dimensions_of_bonding": 3, "is_polar": false, "nearest_neighbours_Å": {"V–O": 1.65, "Zn–O": 1.96}, "neighbours": {"Zn1 and Zn2": "5 O at 1.96 to 2.07 Å [ZnO₅ trigonal bipyramid]", "V1": "5 O (4 at 1.66 to 1.80 and 1 at 2.25 Å) [distorted VO₅ trigonal bipyramid]", "V2": "4 O (1 at 1.65, 2 at 1.71 and 1 at 1.77 Å) [VO₄ tetrahedron]", "O1, O3 and O5": "1 V at 1.71 to 1.75 Å and 2 Zn at 1.98 to 2.06 Å", "O2 and O7": "1 V at 1.65 to 1.66 Å and 1 Zn at 1.96 to 2.00 Å (V–O–Zn 148 to 153°)", "O4": "2 V at 1.80 and 2.25 Å and 2 Zn at 2.07 Å", "O6": "2 V at 1.76 and 1.77 Å (156° apart)"}, "shortest_distances_of_other_pairs_Å": {"Zn–Zn": 3.11, "Zn–V": 3.14, "V–V": 3.21}, "lowest_mixture_of_other_formulas": [{"formula": "Zn3V2O8", "space_group": "Cmce", "share_of_atoms": 0.591, "formation_energy_eV_per_atom": -2.151, "structure_is_from": "the Materials Project"}, {"formula": "ZnV2O6", "space_group": "C2/m", "share_of_atoms": 0.409, "formation_energy_eV_per_atom": -2.33, "structure_is_from": "the Materials Project"}], "energy_above_that_mixture_meV_per_atom": -7}, "measured": ["Measured on V2Zn2O7 (C2/m): volume 12.71 Å³/atom (diffraction)."], "notes_on_the_results": {"notes": ["Through its 5 O, Zn1 shares edges with 2 Zn, and corners with 1 Zn (Zn–O–Zn 125°) and 5 V. Through its 5 O, Zn2 shares edges with 1 Zn and 1 V, and corners with 1 Zn (Zn–O–Zn 125°) and 5 V. Through its 5 O, V1 shares edges with 1 Zn and 1 V, and corners with 5 Zn and 1 V (V–O–V 156°). Through its 4 O, V2 shares corners with 5 Zn and 1 V (V–O–V 156°).", "The crystal lies 13 meV per atom above another structure of this formula, one from the Materials Project in space group C2/c. That structure has a formation energy of −2.244 eV per atom and 13.2 Å³ per atom, and is listed with 22 atoms in its primitive cell. On its own mesh of k-points, that structure's gap is 2.8 eV in r²SCAN. The Materials Project or the COD lists a sample in that space group.", "The relaxed crystal is itself among the listed phases, one built by analogy with a form of Mg₂V₂O₇.", "No moments survive from a start with parallel spins.", "The band gap is indirect, from a point near k = (0.5, 0.05, −0.21) to a point near k = (0.08, 0.43, −0.23). The least direct gap lies at the zone-boundary point k = (0.5, 0, −0.5). Here k is in the reciprocal axes of the conventional cell."]}, "run_times": {"relaxation_and_ground_state": ["The learned potential PET-OMat, first guess at the structure, which DFT may not use (22 atoms): 13 s on 4 vCPUs (Intel Xeon).", "r²SCAN single point, 2 runs (22 atoms): 11 s (40 k-points, spin-polarised) and 15 s (168 k-points) on 16 vCPUs (AMD EPYC).", "r²SCAN relaxation (22 atoms, 40 k-points, 8 steps): 12 s on 16 vCPUs (AMD EPYC).", "r²SCAN single point with band energies, 3 runs (22 atoms, 40 k-points): from 11 s (bands at 75 k-points) to 21 s (bands at 143 k-points) on 16 vCPUs (Intel Xeon), summing to 43 s.", "Together these used 22 vCPU-minutes."]}}